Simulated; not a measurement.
{"step": "SiH3N(CH3)2* → SiH2N(CH3)2* + H*", "covered_by": "Ni*, 18 in the cell, or 15.6 a nm²", "face": "NiSi₂(111)", "about": "Part of a network of reactions for the thermal atomic layer deposition of NiSi2 on itself. The slab was cut from the crystal at rev-vdW-DF2's lattice (a = 5.437 Å), and is 10.9 Å thick, with its lowest 50% of atoms held and Si outermost. In rev-vdW-DF2 it had the lowest surface energy of 18 endings of 9 low-index faces that aren't polar, each in its smallest cell, at chemical potentials midway between those of the film's equilibria with its two neighbouring solids. In rev-vdW-DF2's tests of this slab with Cl, CO and an adatom, a finer k-mesh than the energies' moved an energy of adsorption by up to 0.02 eV (2.5%), a wider cell (where the site was the same) by 0.009 eV (1.1%), and more held layers by 0.01 eV (1.2%), where the percentages are of those energies' mean size.", "method": "Plane-wave PAW DFT in our DFT code. rev-vdW-DF2 made the structures and vibrations, from starts that learned potentials proposed, and r²SCAN+rVV10, optB88-vdW and RPBE are single points on those structures. optB88-vdW is close kin to rev-vdW-DF2, so their agreement shows little. RPBE has no dispersion, so it binds large fragments too weakly, to the slab and to each other. A star marks what is adsorbed. Energies are electronic, with no zero-point energy unless they say so. PET-MAD ran with D3 dispersion. The slab is Ni36Si72, with its lowest 54 atoms held, in a cell of 1.15 nm² by 30 Å, with a dipole correction. Its k-mesh is 2×2 shifted for structures and 3×3 shifted for energies, which are extrapolated from a Gaussian smearing of 0.2 eV. Each energy had a search for lower electronic states. rev-vdW-DF2's also tested for a magnet, and the other methods have spin only where it found one. But r²SCAN+rVV10, which favours magnets, was tried with spin on this layer in any case. In a bond or a structure the slab's atoms are marked (s) and the layer's (l), and z is from the slab's highest atom under the layer alone. Atoms count as bonded within 1.22 times the sum of their covalent radii plus 0.1 Å, and hollows of different stacking aren't told apart. Wavenumbers are with the slab held still, so by the reduced mass the stretch of a bond to one of its atoms is too low, by up to about half where that atom is much the lighter. The layer is held still too, so the stretch of a heavy atom's bond to one of its light atoms can be several times too low. The layer serves as the surface. Its atoms stay near their places in the lowest arrangement found in which all touch the slab, and none of the slab's moves by over about 1.8 Å. Each energy is taken against that layer alone. Whatever the equation names is added to the whole layer. Whether such a layer would form, or last at a process's temperature, isn't tested here. Each reactant and product is at its lowest found, in a cell of its own with the whole layer.", "the_layer_alone_in_rev-vdW-DF2": {"copies_by_their_bonds": {"Ni to 3 Ni and 4 Si": 9, "Ni to 1 Ni and 3 Si": 9}, "contacts_of_bonding_length_between_copies": {"Ni–Ni": 27}, "it_rebuilds_the_face": "It moves atoms of the slab by up to about 1.4 Å."}, "search": "The learned potential PET-MAD began 18 scans and 40 guesses with the bonds half made, and refined the lowest. DFT tried 2 of its lowest paths, and a lower one may exist. Moves between sites are taken to be faster than the step.", "known_errors": ["Against 15 barriers of small molecules on Ru, Rh, Ir and NiAl, derived from measurements (three are those of functionals that match molecular beams, one of them RPBE), the mean absolute error was 0.41 eV (46% of the mean size) in rev-vdW-DF2, 0.50 (55%) in r²SCAN+rVV10, 0.35 (39%) in optB88-vdW and 0.16 (18%) in RPBE. On average rev-vdW-DF2 put the 7 from the gas 0.56 eV (77%) too low, the 5 splittings on the surface 0.29 eV (31%) too low and the 3 recombinations 0.28 eV (22%) too high. In rev-vdW-DF2, 29 differences between them of over 0.2 eV (0.87 on average) were 58% off, and 86% had the right sign. So rev-vdW-DF2 missed our pass mark (0.2 eV and 25%, with differences under 50% off and 85% right in sign). RPBE met it. Trends between faces are barely tested. No measured case had a halogen, a precursor or a large ligand, or was on Mo or a silicide.", "That check is of clean faces. Among spectators only two values were checked, water's binding among O on Ru and CO's barrier to burning among O on Rh (with 0.44 of a layer, against the measured 0.5), and the mean absolute error was 0.18 eV (20% of the mean size) in rev-vdW-DF2, 0.33 (37%) in r²SCAN+rVV10, 0.18 (21%) in optB88-vdW and 0.27 (30%) in RPBE. These are too few for a pass.", "A lower arrangement may exist. A fragment that is no step's reactant has seldom had such a start.", "Of 161 random states and tops on covered faces, a search twice as long from another seed found one lower by over 0.1 eV for 29 (18%), by 1.12 eV at most, and only a higher one for 25. It found one for 1 of the 2 that had none.", "In 14 random cases with no spin in the narrower cells, VASP's r²SCAN+rVV10 gave the saddles' heights over their two ends within 0.008 eV of this program's on average (1.0% of their mean size), and 0.04 eV at worst."], "outcome": "The top is a saddle that was converged on DFT's forces, with a negative curvature along its mode. DFT relaxations from its two sides gave the structures before and after it. Those could stop at 0.05 eV/Å, so either may be a shelf and no true minimum.", "top_above_the_reactants_eV": {"covered": {"rev-vdW-DF2": 0.54, "r²SCAN+rVV10": 0.48, "optB88-vdW": 0.6, "RPBE": 0.53, "range": "0.12 eV, 22% of their mean size (0.12 eV without RPBE)"}, "clean": {"rev-vdW-DF2": 0.28, "r²SCAN+rVV10": 0.29, "optB88-vdW": 0.33, "RPBE": 0.32}}, "top_above_the_free_molecule_eV": {"covered": {"rev-vdW-DF2": -1.83, "r²SCAN+rVV10": -2.31, "optB88-vdW": -1.6, "RPBE": -0.54, "range": "1.77 eV, 113% of their mean size (0.71 eV without RPBE)", "signs": "agree"}, "clean": {"rev-vdW-DF2": -0.65, "r²SCAN+rVV10": -0.77, "optB88-vdW": -0.64, "RPBE": 0.48}}, "rise_of_the_top_from_the_clean_face_eV": {"rev-vdW-DF2": -1.18, "r²SCAN+rVV10": -1.54, "optB88-vdW": -0.96, "RPBE": -1.02, "range": "0.58 eV, 49% of their mean size (0.58 eV without RPBE)", "signs": "agree"}, "rates": {"about": "By transition-state theory, at kT/h over the highest in free energy of the top and the two sides, with no tunnelling, diffusion or count of equivalent paths. Where two fragments meet, a constant is per site, and is to be multiplied by both coverages. The adsorbate's atoms vibrate harmonically on a rigid slab, with imaginary modes and those under 50 cm⁻¹ raised to that, which understates the entropy of what is loosely bound. They leave out the layer's own vibrations and the entropy of its arrangements. The products apart have no energy here, so no rise to them is counted.", "°C": [200, 300, 400], "forward": {"rev-vdW-DF2_zero_point_change_to_the_top_eV": -0.06, "rev-vdW-DF2_prefactor_over_the_top_at_300_°C_per_s": "1.0e+13", "log10_rate_constant_per_s": {"rev-vdW-DF2": [7.9, 8.8, 9.5], "r²SCAN+rVV10": [8.5, 9.3, 9.9], "optB88-vdW": [7.3, 8.3, 9.0], "RPBE": [7.9, 8.9, 9.5], "range": [1.2, 1.0, 0.9], "range_without_RPBE": [1.2, 1.0, 0.9]}}, "from_the_gas": {"about": "Of an ideal gas that is trapped at every collision, and then either leaves or takes this step, on 15 sites a nm².", "collisions_per_site_and_s_at_10_Pa": [9300.0, 8500.0, 7800.0], "log10_chance_per_collision": {"rev-vdW-DF2": [0.0, 0.0, 0.0], "r²SCAN+rVV10": [0.0, 0.0, 0.0], "optB88-vdW": [0.0, 0.0, 0.0], "RPBE": [-0.3, -1.1, -1.7], "range": [0.3, 1.1, 1.7], "range_without_RPBE": [0.0, 0.0, 0.0]}}}, "in_rev-vdW-DF2": {"apart": {"SiH3N(CH3)2*": "N to 1 Ni; Si to 2 Ni and 1 Si; H to 1 Ni (×2)", "H*": "H to 1 Ni and 1 Si"}, "along_the_path": {"before": {"eV_against_the_top_on_the_structures_mesh": -0.53, "parting_Si10–H12_Å": 1.77, "bonded": "N to 1 Ni; Si to 2 Ni and 1 Si; H to 1 Ni (×2)"}, "top": {"eV_against_the_top_on_the_structures_mesh": 0.0, "parting_Si10–H12_Å": 3.07, "bonded": "N to 1 Ni; Si to 3 Ni and 1 Si; H to 1 Ni and 1 Si; H to 1 Ni"}, "after": {"eV_against_the_top_on_the_structures_mesh": -0.18, "parting_Si10–H12_Å": 3.23, "bonded": "N to 1 Ni; Si to 3 Ni and 1 Si; H to 1 Ni (×2); H to 1 Ni and 1 Si"}}, "at_the_top": {"bonds_to_the_slab_Å": {"N5–Ni(l)": [2.06], "Si10–Ni(l)": [2.24, 2.38, 2.64], "Si10–Si(s)": [2.49], "H12–Ni(l)": [1.59], "H12–Si(s)": [1.73], "H13–Ni(l)": [1.62]}, "own_bonds_Å": {"C1–N5": 1.48, "N5–C6": 1.48, "N5–Si10": 1.81, "Si10–H11": 1.53, "Si10–H13": 1.66}, "bader_charge_e": -0.31, "bader_charges_e": {"C1": 0.3, "N5": -1.36, "C6": 0.3, "Si10": 1.85}, "work_function_eV": {"the_layer_alone": 4.96, "with_it": 4.21}, "wavenumbers_cm-1": "402i 78 97 154 182 212 248 259 303 343 375 420 433 538 602 694 909 1008 1019 1082 1112 1136 1144 1219 1388 1412 1419 1432 1434 1438 1450 1501 1913 2902 2907 2973 2981 3004 3019", "structure_Å": "C1 0.00 0.00 3.38; H2 0.73 0.62 2.85; H3 -0.91 0.59 3.53; H4 0.41 -0.29 4.36; N5 -0.33 -1.19 2.57; C6 -1.29 -2.05 3.30; H7 -1.50 -2.96 2.71; H8 -0.89 -2.33 4.28; H9 -2.23 -1.50 3.44; Si10 1.09 -2.03 1.82; H11 2.34 -1.63 2.61; H12 2.78 0.52 1.64; H13 0.92 -3.63 2.22; Ni(l) -0.89 -0.74 0.64; Si(s) 0.92 -1.78 -0.65; Ni(l) 2.73 -0.74 0.67; Ni(l) 0.90 -3.91 0.62; Si(s) 2.85 1.51 0.22"}}, "notes": ["SiH3N(CH3)2* is bound differently on the clean face (N to 1 Si), so the two faces' values are of unlike states."], "run_times": ["a search for a fragment's layers with the learned potential PET-MAD (135 atoms): 3,081 s on 16 vCPUs (AMD EPYC).", "anneals by molecular dynamics, and relaxations with a learned potential, and not DFT (126 atoms): 50 s on one shared H100.", "relaxations with a learned potential, and not DFT (126 atoms): 1 s on one shared H100.", "rev-vdW-DF2 relaxation of a slab in our DFT code, 3 runs (126 atoms): 148 to 209 s each on 16 vCPUs (AMD EPYC, Intel Xeon).", "rev-vdW-DF2 single point on a slab in our DFT code, with a search for lower electronic states, 4 runs (126 to 139 atoms): 41 to 1,269 s each on 16 vCPUs (AMD EPYC, Intel Xeon).", "a search for a fragment's poses with the learned potential PET-MAD (139 atoms): 1,723 s on 16 vCPUs (Intel Xeon).", "a search for a step's saddles with the learned potential PET-MAD (139 atoms): 1,535 s on 16 vCPUs (AMD EPYC).", "rev-vdW-DF2 search for a saddle and its ends in our DFT code, with the learned potential PET-MAD choosing the steps (139 atoms): 5,158 s on 16 vCPUs (Intel Xeon).", "r²SCAN+rVV10 single point on a slab in our DFT code, with a search for lower electronic states, 2 runs (126 to 139 atoms): 452 to 510 s each on 16 vCPUs (Intel Xeon).", "optB88-vdW single point on a slab in our DFT code, with a search for lower electronic states, 2 runs (126 to 139 atoms): 110 to 128 s each on 16 vCPUs (Intel Xeon).", "RPBE single point on a slab in our DFT code, with a search for lower electronic states, 2 runs (126 to 139 atoms): 60 to 134 s each on 16 vCPUs (AMD EPYC, Intel Xeon).", "r²SCAN+rVV10 single point on a slab in our DFT code, with a search for lower electronic states, 2 runs (126 to 139 atoms): 729 to 929 s each on 32 vCPUs (AMD EPYC, Intel Xeon).", "rev-vdW-DF2 force constants of an adsorbate by finite differences in our DFT code, 3 runs (139 atoms): 930 to 1,795 s each on 16 vCPUs (Intel Xeon)."]}